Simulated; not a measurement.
{"formula": "Ba6TeS5", "space_group": "C2/m", "property": "lattice thermal conductivity", "of": {"temperature_K": 300}, "method": {"name": "the phonons' Boltzmann equation with three-phonon, four-phonon and isotope scattering, and wave-like tunnelling between branches, on forces from r²SCAN+rVV10", "program": "The DFT code, phono3py 4.13 and FourPhonon 1.3, with our own scripts for the force constants", "known_error": "In our test of r²SCAN near 300 K on 44 crystals that are bonded in three dimensions, it lay typically 13% above single crystals' measured values and 50% above polycrystals', and one in ten was off by a factor of 2."}, "notes": ["Te and S are ordered here on sites with like surroundings, over which a real sample may mix them at random. The conductivity is the ordered model's. Scattering by disorder is left out, so the disordered alloy's may be several times lower, above all where it mixes unlike masses.", "The conductivity is a mean over directions, for the perfect lattice as it is at 0 K, whether or not that survives to this temperature.", "The force constants were fitted to the forces in 118 randomly displaced supercells, with Born charges found by perturbation theory with r²SCAN.", "The strongest bonds set the cubic forces' share, which says little of a loosely held atom.", "The carriers' medians are weighted by the heat that each mode carries, and that of the free path needn't be the product of the other two. These medians follow whichever modes still carry the heat, so more scattering can raise them.", "Branches are counted from the lowest at each wavevector.", "The phonons' mesh has 810 wavevectors, and a listed mode's share of the heat is that of all its equivalent wavevectors together. The modes nearest Γ also stand for the longer waves that the mesh misses, so their shares, and those of the lowest frequencies, depend on the mesh.", "Tunnelling between branches is in the conductivity, and is left out of the shares of the heat and of the medians.", "This cell is nearly made up of copies of a smaller one, whose branches it folds together, so tunnelling's share isn't settled. In our test, on structures that a learned potential relaxed and with its forces, practically pure MgO, Si and AlN in cells of 16 to 64 atoms got 11 to 25% less conductivity than in their own cells, and up to 22% of it counted as tunnelling, against under 1%.", "An element's sites are numbered in the order in which the structure lists them.", "Wavevectors q are in the reciprocal axes of the conventional cell. After ≡ comes the shortest equivalent one.", "The values leave out spin–orbit coupling.", "The remaining notes are on the crystal's structure and ground state.", "The gap in r²SCAN+rVV10 is typically 20 to 30% too narrow, by our tests.", "With spin–orbit coupling a gap in r²SCAN+rVV10 is usually too narrow, so it needn't be nearer the real one than the gap without."], "structure": {"cell": {"a": 7.965, "b": 13.789, "c": 7.955, "beta": 109.55}, "sites": [["Ba", "4i", 0.2614, 0, 0.7402], ["Ba", "8j", 0.2397, 0.3255, 0.7443], ["Te", "2a", 0, 0, 0], ["S", "2d", 0, 0.5, 0.5], ["S", "4g", 0, 0.333, 0], ["S", "4h", 0, 0.1642, 0.5]], "relaxed_in": "r²SCAN+rVV10", "starting_structure": "a calculated one from the Alexandria database"}, "values": {"conductivity_W_per_m_K": 3.1, "conductivity_by_axis_W_per_m_K": {"a": 3.2, "b": 2.9, "c": 3.3}, "principal_conductivities_W_per_m_K": [2.9, 3.0, 3.4], "isotopically_pure_conductivity_W_per_m_K": 3.1, "conductivity_in_100_nm_grains_W_per_m_K": 1.8, "conductivity_by_axis_within_one_100_nm_grain_W_per_m_K": {"a": 1.9, "b": 1.6, "c": 1.9}, "frequency_below_which_heat_is_carried_in_100_nm_grains_cm-1": {"50%": 44, "90%": 95}, "percent_of_heat_by_the_lowest_three_branches_in_100_nm_grains": 72, "lattice_thermal_diffusivity_mm2_per_s": 2.7, "isochoric_heat_capacity_MJ_per_m3_K": 1.17, "heat_carriers": {"median_free_path_nm": 64, "median_speed_km_per_s": 1.9, "median_lifetime_ps": 29, "percent_of_heat_capacity_that_carries_half_the_heat": 0.8}, "frequency_below_which_heat_is_carried_cm-1": {"50%": 31, "90%": 74}, "percent_of_heat_by_frequency_cm-1": {"0 to 10": 3, "10 to 20": 27, "20 to 30": 18, "30 to 40": 16, "40 to 50": 14, "50 to 60": 8, "60 to 70": 3, "70 to 80": 3, "80 to 90": 2, "90 to 100": 2, "over 100": 5}, "percent_of_heat_by_branch": {"1": 42, "2": 20, "3": 22, "4": 2, "5": 1, "6": 1, "7 to 36": 12}, "modes_that_carry_the_most_heat": [{"branch": 3, "at": "q = (0, 0, 1/9)", "equivalent_wavevectors": 2, "frequency_cm-1": 19, "speed_km_per_s": 3.8, "lifetime_ps": 160, "percent_of_heat": 3.6}, {"branch": 3, "at": "q = (1/9, 0, 0)", "equivalent_wavevectors": 2, "frequency_cm-1": 19, "speed_km_per_s": 3.8, "lifetime_ps": 160, "percent_of_heat": 3.4}, {"branch": 1, "at": "q = (0, 1/5, 0)", "equivalent_wavevectors": 2, "frequency_cm-1": 9, "speed_km_per_s": 1.9, "lifetime_ps": 500, "percent_of_heat": 2.9}, {"branch": 2, "at": "q = (1/9, 0, −1/9)", "equivalent_wavevectors": 2, "frequency_cm-1": 11, "speed_km_per_s": 1.9, "lifetime_ps": 500, "percent_of_heat": 2.8}, {"branch": 1, "at": "q = (0, 1/5, 1/9)", "equivalent_wavevectors": 4, "frequency_cm-1": 13, "speed_km_per_s": 2.0, "lifetime_ps": 240, "percent_of_heat": 2.6}, {"branch": 1, "at": "q = (1/9, 0, −1/9)", "equivalent_wavevectors": 2, "frequency_cm-1": 11, "speed_km_per_s": 1.9, "lifetime_ps": 420, "percent_of_heat": 2.3}, {"branch": 1, "at": "q = (1/9, 1/5, 0)", "equivalent_wavevectors": 4, "frequency_cm-1": 13, "speed_km_per_s": 2.0, "lifetime_ps": 220, "percent_of_heat": 2.3}, {"branch": 1, "at": "q = (1/9, 1/5, 1/9)", "equivalent_wavevectors": 4, "frequency_cm-1": 18, "speed_km_per_s": 1.8, "lifetime_ps": 230, "percent_of_heat": 1.6}], "heat_capacity_weighted_anharmonic_linewidth_percent_of_frequency": 2.9, "cubic_forces_at_classical_thermal_displacements_percent_of_harmonic": 20, "four_phonon_percent_of_heat_carrying_phonons_scattering": 6, "tunnelling_percent_of_conductivity": null}, "ground_state": {"method": "r²SCAN+rVV10", "program": "dft", "energy_above_hull_meV_per_atom": 27, "magnetic_order": "none"}, "notes_on_the_results": {"notes": ["The direction of the lowest principal value lies along b.", "The conductivity would be 6% higher without four-phonon scattering, and unchanged in the relaxation-time approximation.", "Our own correction for the longest sound waves, which phono3py's mesh samples poorly, gives 12% of the conductivity.", "The grains' walls are taken to scatter every phonon. The conductivity in grains includes 0.18 W/(m K) of tunnelling, which was calculated again with the walls' scattering added to the modes' widths. The values by axis within one grain include tunnelling.", "Tunnelling isn't calculated again for the mean values without four-phonon scattering and with one isotope of each element, but is held at 0.18 W/(m K).", "By the fitted force constants, the lowest optical mode at Γ is 64 cm⁻¹, with 75% of its kinetic energy on Ba (52% on Ba1 and 23% on Ba2) and 24% on Te; and the lowest mode of the waves that double the cell, at the zone-boundary point q = (1, 0, 0) ≡ (0, 1, 0), is 44 cm⁻¹, with 63% of its kinetic energy on Ba (48% on Ba1 and 16% on Ba2) and 29% on Te. A mode can be low because its atoms are heavy, so these shares needn't show which atom is held most loosely.", "A separate calculation of its harmonic spectrum, by frozen waves, found no imaginary mode at its own wavevectors."]}, "run_times": {"this_property": ["Drawing of randomly displaced supercells: 1 s on 4 vCPUs (AMD EPYC).", "r²SCAN+rVV10 single point, 122 runs: from 4 s (36 atoms, 4 k-points) to 28 s (60 atoms, 2×2×2 k-mesh) on 16 vCPUs (AMD EPYC), summing to 24 min.", "r²SCAN DFPT permittivity and Born charges with their ground state (12 atoms, 36 k-points, further k-points of its own for the field's response): 29 s on 16 vCPUs (AMD EPYC).", "phono3py and FourPhonon, phonon Boltzmann transport with three-phonon scattering and randomly sampled four-phonon processes, after a fit of force constants to given forces (12 atoms, 810 three-phonon q-points): 6.9 min on 16 vCPUs (AMD EPYC).", "Together these used 8.4 vCPU-hours."]}}